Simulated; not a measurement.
{"material": "amorphous Ge₃₂P₁₂S₃₈Te₁₈", "nominal_atomic_percent": {"Ge": 32.0, "P": 12.0, "S": 38.0, "Te": 18.0}, "how_its_cells_were_made": "A learned potential (a NEP) cooled 6 melts of about 100 atoms (starting temperature 1200 K) at 0.7 K/ps, under 0.3 GPa, and another, PET-MAD, annealed them. VASP, in r²SCAN+rVV10 without spin, then relaxed each glass's atoms and volume at 0 K. The melts were cooled under a load, which was chosen to bring six trial glasses near their measured densities. So fast a quench leaves more disorder than a real glass has, and the composition may really crystallise or unmix.", "cell": "Number 3 of 6. One cell's values scatter about the glass's.", "atoms_in_the_cell": {"Ge": 32, "P": 12, "S": 38, "Te": 18}, "structure": {"method": "A learned potential's quench, last relaxed in r²SCAN+rVV10 by our DFT code.", "cubic_cell_side_angstrom": 13.959, "positions_angstrom": {"Ge": [[2.93, 9.64, 8.87], [12.54, 0.4, 4.16], [12.09, 7.45, 7.47], [2.25, 11.28, 12.15], [3.52, 1.95, 2.49], [7.7, 7.79, 5.19], [11.06, 7.67, 4.22], [13.22, 10.7, 3.84], [0.27, 7.66, 2.17], [11.5, 8.76, 9.49], [8.2, 11.9, 0.34], [4.53, 10.95, 13.47], [3.95, 3.31, 9.52], [11.58, 2.59, 13.1], [1.31, 11.0, 6.38], [5.15, 12.16, 8.16], [7.79, 0.39, 2.71], [4.8, 1.67, 7.86], [1.09, 1.67, 8.95], [7.59, 8.34, 1.49], [2.67, 0.9, 11.88], [2.08, 10.68, 1.78], [9.42, 2.83, 6.05], [8.76, 6.71, 8.5], [5.17, 10.05, 5.86], [13.14, 1.1, 11.83], [6.34, 4.83, 2.08], [9.63, 3.56, 9.88], [12.8, 6.93, 12.22], [11.23, 4.48, 11.54], [5.73, 7.23, 12.87], [4.25, 6.74, 10.43]], "P": [[6.99, 0.45, 4.94], [3.33, 12.47, 6.66], [1.35, 1.5, 6.61], [3.41, 0.73, 6.16], [4.06, 2.83, 4.75], [9.52, 2.45, 0.32], [0.49, 7.51, 5.5], [10.9, 11.78, 10.8], [9.99, 0.73, 1.68], [4.09, 5.61, 2.27], [6.29, 2.62, 4.91], [12.63, 8.84, 5.71]], "S": [[2.34, 0.04, 9.83], [13.95, 6.16, 3.83], [5.99, 0.09, 8.93], [0.96, 10.6, 8.66], [6.99, 7.36, 7.29], [6.06, 8.02, 10.83], [4.15, 11.46, 1.71], [7.91, 4.98, 9.68], [3.01, 4.01, 1.5], [10.59, 2.78, 8.08], [4.7, 5.31, 8.8], [9.36, 8.3, 9.95], [0.03, 6.29, 7.21], [5.86, 8.72, 4.24], [9.39, 9.19, 5.0], [13.09, 5.37, 10.63], [8.73, 0.52, 6.07], [1.78, 3.73, 9.4], [11.55, 10.98, 8.93], [2.4, 7.95, 10.21], [12.81, 8.96, 11.32], [12.93, 1.55, 9.62], [2.05, 8.79, 2.99], [10.73, 6.32, 12.79], [7.37, 12.17, 2.4], [0.94, 12.21, 2.96], [3.65, 8.77, 6.93], [1.0, 2.23, 12.55], [4.04, 5.86, 12.47], [4.49, 10.91, 9.87], [2.67, 13.29, 13.4], [5.31, 8.78, 0.45], [1.13, 10.17, 13.84], [6.74, 11.02, 7.09], [10.36, 6.04, 7.11], [10.14, 13.07, 0.35], [4.18, 11.8, 4.85], [6.4, 3.04, 6.97]], "Te": [[9.68, 13.47, 9.42], [0.75, 6.39, 13.9], [12.07, 2.67, 5.2], [4.76, 2.41, 11.83], [13.04, 12.52, 12.11], [8.84, 1.4, 11.25], [8.01, 5.41, 4.07], [13.87, 0.64, 1.89], [13.81, 13.47, 6.39], [13.04, 3.36, 1.28], [12.05, 9.08, 1.89], [6.4, 12.69, 12.65], [9.07, 9.57, 13.61], [3.98, 5.33, 4.73], [11.05, 12.27, 4.21], [7.71, 5.92, 0.03], [10.4, 4.06, 2.1], [6.08, 2.18, 1.44]]}}, "density": {"method": "The volume that VASP's r²SCAN+rVV10 gave after the learned potential's quench.", "known_error": "It was about 4% under the measured density in 32 chalcogenide glasses and films.", "g_per_cm3": 3.79}, "thermal_conductivity": {"method": "Calculated by the harmonic theory of Allen and Feldman, in r²SCAN+rVV10 without spin, by our plane-wave PAW DFT code. That relaxed the cell's atoms again at its volume, to 0.003 eV/Å, and found its force constants by perturbation theory, at 300 eV and Γ. They were interpolated to 4×4×4 wavevectors, with the long-ranged forces of the Born charges. A mode's diffusivity sums its couplings to the others by the heat flux, and we gave that sum's delta function a Gaussian's standard deviation of 0.52 meV, which is four spacings of the lower half of the modes. The modes have Bose–Einstein statistics, and the structure is frozen at every temperature. Anharmonicity, the long free paths of sound waves, any electrons' heat and a film's interfaces are left out.", "known_error": "It usually reads low, and it failed its check on changes. For about 35 chalcogenide glasses and films at room temperature, it gave a median of about 0.75 of the measured value, and 0.6 to 1.15 for eight in ten. Most bulk selenides read about 0.7, as did Ge₂Sb₂Te₅, the best-measured film, while one laboratory's films and two Te-rich glasses mostly read high. It followed the changes among bulk Ge–Ga–Se glasses, but among like tellurides it did worse than assuming none. Other temperatures are unchecked, and many such glasses soften or crystallise below 600 K.", "at_300_k_w_per_m_k": 0.169, "along_x_y_and_z_at_300_k_w_per_m_k": [0.154, 0.187, 0.165], "by_temperature_w_per_m_k": {"100 K": 0.144, "150 K": 0.157, "200 K": 0.163, "250 K": 0.167, "300 K": 0.169, "400 K": 0.171, "500 K": 0.172, "600 K": 0.172}}, "dielectric_response": {"method": "Perturbation theory in r²SCAN+rVV10 by our DFT code, on one shifted k-point, with the ions' part from the harmonic modes at Γ. One soft mode can dominate that part in a cell.", "known_error": "These weren't checked against measurements, and defect levels in a quenched cell's gap can inflate them. In 99 chalcogenide cells the electronic constant was a median 6% above that of a method in VASP, and the static one 9%. In this cell, the program warned that the k-points may be too few for this response.", "electronic_dielectric_constant": 8.52, "static_dielectric_constant": 13.6, "mean_born_charges_e": {"Ge": 2.33, "P": 0.23, "S": -1.71, "Te": -0.68}}, "run_times": ["r²SCAN+rVV10 relaxation, perturbation theory with a field and Allen–Feldman sums in our DFT code (100 atoms): 694 s on 16 vCPUs (AMD EPYC)."]}